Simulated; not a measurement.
{"formula": "Ba4AuZn3", "space_group": "Pmm2", "property": "plasma frequency and Fermi velocity", "method": {"name": "r²SCAN", "program": "The DFT code and BoltzTraP2 26.3.1", "known_error": "In our tests on 28 metals, its plasma frequencies missed the measured ones by 13% in the median and were mostly too high, most of all in the magnets Fe and FeSn, at 1.7 and 2.6 times the measured."}, "notes": ["BoltzTraP2 interpolated the bands from 900 irreducible k-points. The sums over the Fermi surface are at 300 K, without spin–orbit coupling. The plasma frequency is Drude's, unscreened. All electrons are taken to have one mean free path λ, which isn't calculated. Correlations that make electrons heavier are left out."], "structure": {"cell": {"a": 5.11, "b": 4.645, "c": 11.686}, "sites": [["Ba", "1a", 0, 0, 0], ["Ba", "1b", 0, 0.5, 0.2928], ["Ba", "1c", 0.5, 0, 0.5042], ["Ba", "1d", 0.5, 0.5, 0.7951], ["Au", "1a", 0, 0, 0.7074], ["Zn", "1b", 0, 0.5, 0.5966], ["Zn", "1c", 0.5, 0, 0.1932], ["Zn", "1d", 0.5, 0.5, 0.1008]], "relaxed_in": "r²SCAN", "starting_structure": "a calculated one from the Alexandria database"}, "values": {"plasma_frequency_eV": 2.71, "rms_fermi_velocity_1e5_m_per_s": 3.3, "resistivity_times_mean_free_path_1e-16_ohm_m2": 24.2, "lowest_plasma_frequency_eV": 1.81, "highest_plasma_frequency_eV": 3.29, "resistivity_times_mean_free_path_along_best_axis_1e-16_ohm_m2": 18.8, "resistivity_times_mean_free_path_along_worst_axis_1e-16_ohm_m2": 47.6}, "ground_state": {"method": "r²SCAN", "program": "dft", "energy_above_hull_meV_per_atom": 22, "magnetic_order": "none"}, "notes_on_the_results": {"notes": ["The plasma frequency is 3.29 eV along b, 2.81 along a and 1.81 along c, with a root mean square of 2.71. On their own k-mesh, these sums have 0.90 states per eV and atom at the Fermi level.", "The resistivity times λ is 18.8 × 10⁻¹⁶ Ω m² along b, 20.2 along a and 47.6 along c, with a harmonic mean of 24.2."]}, "run_times": {"this_property": ["r²SCAN single point with band energies (8 atoms, 168 k-points, bands at 63 k-points): 37 s on 4 vCPUs (AMD EPYC).", "r²SCAN single point with band energies, 6 runs (8 atoms, 168 k-points): from 14 s (bands at 140 k-points) to 42 s (bands at 900 k-points) on 16 vCPUs (AMD EPYC), summing to 2.7 min.", "BoltzTraP2, band interpolation and Boltzmann transport, 4 runs (8 atoms, 8 bands): from 2 s (140 irreducible k-points) to 8 s (900 irreducible k-points) on 4 vCPUs (AMD EPYC), summing to 17 s.", "Together these used 47 vCPU-minutes."]}}